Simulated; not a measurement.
{"formula": "Ti4SiN2", "space_group": "Cmcm", "property": "electric field gradients and quadrupole couplings", "method": {"name": "r²SCAN", "program": "dft", "known_error": "In our tests on 74 crystals, 83 quadrupole couplings of various elements lay typically 10% from the measured ones, and within 25% four times in five, though small ones can be far off."}, "notes": ["The gradients are for atoms at rest. Vzz is the tensor's principal value of largest size. A coupling is the size of eQVzz/h, for the isotope's tabulated quadrupole moment Q (Stone, IAEA, INDC(NDS)-0833, 2021). A site's number counts its element's sites in the structure's order."], "caution": "Some of these results are doubtful; see the notes after them.", "structure": {"cell": {"a": 3.149, "b": 10.136, "c": 10.596}, "sites": [["Ti", "4a", 0, 0, 0], ["Ti", "4c", 0, 0.4185, 0.25], ["Ti", "8f", 0, 0.2629, 0.6061], ["Si", "4c", 0, 0.1081, 0.25], ["N", "8f", 0, 0.3652, 0.0615]], "relaxed_in": "r²SCAN", "starting_structure": "a calculated one from the Alexandria database"}, "values": {"sites": {"Ti1": {"Vzz_1e21_V_per_m2": 2.88, "asymmetry": 0.1, "isotope": "49Ti", "quadrupole_coupling_size_MHz": 17.2, "highest_NQR_line_MHz": 3.68}, "Ti2": {"Vzz_1e21_V_per_m2": 4.13, "asymmetry": 0.31, "isotope": "49Ti", "quadrupole_coupling_size_MHz": 24.7, "highest_NQR_line_MHz": 5.24}, "Ti3": {"Vzz_1e21_V_per_m2": -3.19, "asymmetry": 0.64, "isotope": "49Ti", "quadrupole_coupling_size_MHz": 19.0, "highest_NQR_line_MHz": 3.9}, "Si": {"Vzz_1e21_V_per_m2": -0.68, "asymmetry": 0.82}, "N": {"Vzz_1e21_V_per_m2": -1.26, "asymmetry": 0.58, "Vzz_axis": "towards a neighbouring Ti", "isotope": "14N", "quadrupole_coupling_size_MHz": 0.621, "highest_NQR_line_MHz": 0.556}}}, "ground_state": {"method": "r²SCAN", "program": "dft", "energy_above_hull_meV_per_atom": 49, "magnetic_order": "none"}, "notes_on_the_results": {"notes": ["By Löwdin's projections, N's p orbital along the axis of Vzz holds 1.44 electrons, and the two across it 1.41 each on average. These counts move charge from anions to cations, so they compare only between sites with like neighbours, and to about 0.03 electron. In our tests an imbalance of under 0.2 electron followed the gradient poorly.", "At Ti1, Ti2, Ti3 and Si, a coarser mesh of k-points may change the gradient by up to a quarter, or by 0.04 × 10²¹ V/m² where it is small.", "Where the asymmetry is near 1, Vzz's sign and axis say little."]}, "run_times": {"this_property": ["r²SCAN single point with electric field gradients, 2 runs (14 atoms): 8 s (576 k-points) and 12 s (1,176 k-points) on 16 vCPUs (AMD EPYC).", "r²SCAN single point (14 atoms, 576 k-points): 14 s on 16 vCPUs (AMD EPYC).", "Together these used 9.1 vCPU-minutes."]}}